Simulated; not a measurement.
{"formula": "RbTmO2", "space_group": "R-3m", "property": "point defect", "of": {"defect": "Rb vacancy"}, "method": {"name": "r²SCAN supercell at one k-point, searched from several starting structures in PBEsol, corrected for its size, and set against HSE06's band edges", "program": "VASP 6.6.1, with our DFT code for the band edges and the permittivity, and pydefect 0.10.1 for the correction", "known_error": "This sort of defect wasn't checked systematically, but donors' levels deeper than 0.1 eV were 0.4 eV from measured ones on average, and anion vacancies' 0.6 eV, and localised holes were up to 0.8 eV too deep; formation energies were 0.5 eV off for Schottky and Frenkel pairs, nearly all in halides, and a like calculation of neutral oxygen vacancies was 0.8 eV off."}, "notes": ["Charges from +1 to −1 were calculated, in a supercell of 48 atoms whose images lie 9.6 Å apart. There, at one mean-value k-point, away from Γ, VASP relaxed six defect structures with PBEsol, and then, with r²SCAN, the best at each charge that the defect held. A relaxation stops, often at its first step in the second functional, once it is predicted to gain under 4 meV more in the first or 8 meV in the second, and that gain is counted. One that runs out of steps may have up to 50 meV left. The size correction (after Kumagai and Oba) uses a static permittivity of 9.8 to 15.9 by axis.", "Aligned by the mean electrostatic potential, HSE06's valence-band top lies 0.73 eV below r²SCAN's, and its conduction-band bottom 0.29 eV above r²SCAN's, whose gap is 4.14 eV with the supercell's settings. The 4f electrons of Tm are held in the core, so any band edge, level or trapping that they would bring is left out. Unless it is said below, a deep level stays put while those edges move, so its depth changes by that edge's shift.", "The remaining notes are on the crystal's structure and ground state.", "Tm is calculated as trivalent, with its 4f electrons held in the core, so their moment and levels are left out. Its PAW file is pslibrary's, regenerated with an added f projector that was set by agreement with VASP.", "Tm's empty 4f level may really lie below the conduction band, and narrow the gap.", "The gap in r²SCAN is usually too narrow, unless a real 4f level lies inside it."], "caution": "Some of these results are doubtful; see the notes after them.", "structure": {"cell": {"a": 3.413, "c": 19.455}, "sites": [["Rb", "3a", 0, 0, 0], ["Tm", "3b", 0, 0, 0.5], ["O", "6c", 0, 0, 0.2244]], "relaxed_in": "r²SCAN", "starting_structure": "a measured one from the Crystallography Open Database"}, "values": {"host_band_gap_eV": 5.16, "stable_charges": [0, -1], "further_charges_may_be_stable": true, "transition_levels": [{"charges": "0/-1", "above_valence_band_eV": 0.87, "below_conduction_band_eV": 4.29, "kind": "hole localised at the defect"}], "formation_energy_with_fermi_level_at_valence_band_top_eV": {"0": 1.27, "-1": 2.14}, "formation_energy_with_fermi_level_in_mid_gap_eV": -0.44, "growth_for_these_energies": {"favours_the_defect": "most", "chemical_potentials_from_elements_at_0_K_eV": {"Rb": -1.56}, "in_equilibrium_with": ["O₂ gas at 1000 K and 1 bar", "solid Tm₂O₃ from the Materials Project"]}, "opposite_growth": {"chemical_potentials_from_elements_at_0_K_eV": {"Rb": 0.0}, "in_equilibrium_with": ["elemental Rb"], "adds_to_formation_energy_eV": 1.56}, "unpaired_electrons": {"0": 1, "-1": 0}, "capture_of_a_carrier": {"charge_before": 0, "captures": "electron", "zero_phonon_line_eV": 4.29, "relaxation_energy_eV": 0.94, "mean_phonon_energy_meV": 42, "huang_rhys_factor": 22.5, "classical_barrier_to_nonradiative_capture_eV": 2.96, "emission_peak_if_radiative_eV": 3.35, "emission_width_at_300_K_eV": 0.57}}, "ground_state": {"method": "r²SCAN", "program": "our DFT code", "energy_above_hull_meV_per_atom": 0, "magnetic_order_without_4f_moments": "none"}, "notes_on_the_results": {"notes": ["At the level (0/−1) the hole is localised on a single O (one with 2 Rb and 3 Tm neighbours). Its energy is taken from the orbital that it empties, in the distorted cell with that orbital filled, since r²SCAN would spread it out, and moves with the valence-band top from r²SCAN to HSE06. It isn't known whether the defect can turn positive, since no starting structure put a second hole into the first one's distortion.", "At a charge of −1, its 6 nearest O (at first 2.89 Å away) move about 0.05 Å outwards, and its 6 nearest Rb (at first 3.41 Å away) move about 0.15 Å inwards. At a charge of 0 the defect has the localised hole. 60% of its orbital is on one O, with 15% in all on two more O nearby. The first O's 3 bonds to Tm, of 2.23 Å, lengthen by 0.11 Å, and its 2 bonds to Rb, of 2.85 Å, lengthen by 0.02 Å.", "At a charge of 0 the defect can capture an electron from the conduction-band bottom, which frees 4.29 eV. The atoms then move, by 2.5 amu^½ Å in mass-weighted distance, and give 0.94 eV to phonons, so the emission peaks at 3.35 eV. Of that relaxation, 0.45 eV is the correction for the cell's size, mostly for the ions' polarisation beyond it. The motion and its forces are only those within the cell. By the forces that set off that motion, the phonons' mean energy is 42 meV, and so the Huang–Rhys factor is 23. That makes the band 0.47 eV wide at half its height in the cold, and 0.57 eV at 300 K. The two states' parabolas cross 3.0 eV up, which is the classical barrier to capture without light. Any error in HSE06's gap passes into these energies. Stiff modes rule the phonons' mean energy, so the Huang–Rhys factor is a lower bound. In our tests in GaN, this method's emission peaks were 0.15 to 0.9 eV too low.", "By this method a hole also traps itself in the perfect crystal, by 0.49 eV, so no more than the rest of its depth binds it to the defect.", "O₂ is taken as no richer than at 1000 K and 1 bar, and all else is at 0 K. With the Fermi level less than 3.02 eV below the conduction-band bottom its energy is below zero, so it would form until it had pushed the Fermi level back.", "HSE06 often makes so wide a gap too narrow, by a few tenths of an eV or, in the widest, by over 2 eV, so levels may lie further from one edge or both than is given, and one just inside the true gap may be missed. The edges' error also passes into the formation energies of charged states, and of those with a shallow or localised carrier.", "Another form of this crystal is 2 meV per atom lower, so this one may be unstable to a distortion that this supercell can't hold."]}, "run_times": {"this_property": ["Our DFT code, r²SCAN single point (4 atoms, 196 k-points): 5 s on 4 vCPUs (Intel Xeon).", "Our DFT code, HSE06 single point with band energies (4 atoms, 100 k-points, bands at 1 k-point): 30 s on 16 vCPUs (Intel Xeon).", "Our DFT code, r²SCAN single point with band energies (4 atoms, 432 k-points, bands at 4 k-points): 6 s on 4 vCPUs (Intel Xeon).", "Our DFT code, r²SCAN DFPT Γ-point phonons, permittivity and Born charges with their ground state (4 atoms, 196 k-points, 256-point k-mesh for the field's response in a reduced basis, 672-point k-mesh for the sum of the electric susceptibility): 2.7 min on 4 vCPUs (Intel Xeon).", "pydefect, finite-size charge corrections, 8 runs: 2 to 4 s each on 4 vCPUs (AMD EPYC), summing to 22 s.", "Its runs, timed or not, include those on the perfect crystal, and any on an element, but not those behind its hull of competing phases."]}}